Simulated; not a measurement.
{"formula": "Cs2P2S6", "space_group": "Immm", "property": "Bader charges", "method": {"name": "r²SCAN+rVV10, with Bader's analysis of the density", "program": "our DFT code", "known_error": "In our tests on over 100 crystals, our DFT code's and VASP's mean charges of an element differed by 0.01 e in the median, and by about 0.3 e at most, in perchlorates, where our DFT code's match a calculation with all the electrons."}, "notes": ["Sites are numbered by element in the order of the structure's list, and are given only where an element's atoms differ by 0.05 e or more.", "A Bader charge is not an oxidation state: in a salt it's usually smaller, and in an alloy it also counts how the atoms share the space.", "Our own script averages the atoms' charges, and gives any maximum of the density on a bond between two like atoms of a non-metal or metalloid to those atoms.", "The remaining notes are on the crystal's structure and ground state.", "The gap in r²SCAN+rVV10 is typically 20 to 30% too narrow, by our tests."], "structure": {"cell": {"a": 7.136, "b": 8.711, "c": 9.458}, "sites": [["Cs", "4g", 0, 0.2655, 0], ["P", "4i", 0, 0, 0.3429], ["S", "4h", 0, 0.1791, 0.5], ["S", "8m", 0.2377, 0, 0.2361]], "relaxed_in": "r²SCAN+rVV10", "starting_structure": "a calculated one from the Materials Project"}, "values": {"mean_charges_e": {"Cs": 0.83, "P": 1.73, "S": -0.85}, "charges_of_unlike_sites_e": {"S1": -0.64, "S2": -0.96}, "mean_basin_volumes_Å3": {"Cs": 36.0, "P": 10.3, "S": 33.1}}, "ground_state": {"method": "r²SCAN+rVV10", "program": "our DFT code", "energy_above_hull_meV_per_atom": 0, "magnetic_order": "none"}, "run_times": {"this_property": ["Our DFT code, r²SCAN+rVV10 single point with Bader charges (10 atoms, 144 k-points): 16 s on 4 vCPUs (AMD EPYC)."]}}